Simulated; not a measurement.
{"formula": "Sr4AlRuO8", "space_group": "Cmmm", "property": "electric field gradients and quadrupole couplings", "method": {"name": "r²SCAN", "program": "dft", "known_error": "In our tests on 74 crystals, none a known magnet or with a U, 83 quadrupole couplings lay typically 10% from the measured ones, but small ones can be far off, and in four salts with nearly degenerate d orbitals Fe's Mössbauer splittings were mostly 1.6 to 3 times too large."}, "notes": ["The gradients are for atoms at rest. Vzz is the tensor's principal value of largest size. A coupling is the size of eQVzz/h, for the isotope's tabulated quadrupole moment Q (Stone, IAEA, INDC(NDS)-0833, 2021). A site's number counts its element's sites in the structure's order.", "The gradients are those of the magnetic state, whose order, uneven filling of the orbitals or slight distortion can give a site a gradient or an asymmetry that the structure's symmetry forbids. Where it makes a site's atoms differ, the largest is given. An NQR line leaves out the hyperfine field of that order, which would split it.", "The remaining notes are on the crystal's structure and ground state.", "r²SCAN can choose the wrong magnetic order, or give one to a crystal that really has none."], "caution": "Some of these results are doubtful; see the notes after them.", "values": {"sites": {"Sr1": {"Vzz_1e21_V_per_m2": 3.62, "asymmetry": 0.92, "isotope": "87Sr", "quadrupole_coupling_size_MHz": 26.7, "highest_NQR_line_MHz": 4.13}, "Sr2": {"Vzz_1e21_V_per_m2": 2.96, "asymmetry": 0.36, "isotope": "87Sr", "quadrupole_coupling_size_MHz": 21.8, "highest_NQR_line_MHz": 3.6}, "Al": {"Vzz_1e21_V_per_m2": -2.05, "asymmetry": 0.0, "Vzz_axis": "along b (towards a neighbouring O)", "isotope": "27Al", "quadrupole_coupling_size_MHz": 7.27, "highest_NQR_line_MHz": 2.18}, "Ru": {"Vzz_1e21_V_per_m2": 1.73, "asymmetry": 0.04, "isotope": "101Ru", "quadrupole_coupling_size_MHz": 19.3, "highest_NQR_line_MHz": 5.77}, "O1": {"Vzz_1e21_V_per_m2": 1.39, "asymmetry": 0.18, "isotope": "17O", "quadrupole_coupling_size_MHz": 0.86, "highest_NQR_line_MHz": 0.257}, "O2": {"Vzz_1e21_V_per_m2": 6.34, "asymmetry": 0.03, "isotope": "17O", "quadrupole_coupling_size_MHz": 3.93, "highest_NQR_line_MHz": 1.18}, "O3": {"Vzz_1e21_V_per_m2": 7.2, "asymmetry": 0.02, "isotope": "17O", "quadrupole_coupling_size_MHz": 4.46, "highest_NQR_line_MHz": 1.34}}}, "structure": {"cell": {"a": 5.434, "b": 12.527, "c": 5.431}, "sites": [["Sr", "4i", 0, 0.3528, 0], ["Sr", "4j", 0, 0.1435, 0.5], ["Al", "2a", 0, 0, 0], ["Ru", "2c", 0.5, 0, 0.5], ["O", "4i", 0, 0.1541, 0], ["O", "4j", 0, 0.3408, 0.5], ["O", "8o", 0.2486, 0, 0.249]], "relaxed_in": "r²SCAN", "starting_structure": "a calculated one, made by putting other elements into a structure from the Materials Project or the Crystallography Open Database and relaxing it with the learned potential PET-OMat"}, "ground_state": {"method": "r²SCAN", "program": "dft", "energy_above_hull_meV_per_atom": 0, "magnetic_order": "antiferromagnetic"}, "notes_on_the_results": {"notes": ["By Löwdin's projections, Al's p orbital along the axis of Vzz holds 0.46 electrons, and the two across it 0.44 each on average. These counts move charge from anions to cations, so they compare only between sites with like neighbours, and to about 0.03 electron. In our tests an imbalance of under 0.2 electron followed the gradient poorly.", "Where the asymmetry is near 1, Vzz's sign and axis say little.", "The remaining notes are on the crystal's structure and ground state.", "Without a U, the gap in r²SCAN of a compound with moments on an open d shell can be several times too narrow.", "The ground state leaves out spin–orbit coupling, which is strong on Ru, and can change or remove the moments, and with them the order and any gap."]}, "run_times": {"this_property": ["r²SCAN single point with electric field gradients (28 atoms, 120 k-points, spin-polarised): 23 s on 16 vCPUs (AMD EPYC).", "r²SCAN single point (28 atoms, 120 k-points, spin-polarised): 29 s on 16 vCPUs (AMD EPYC).", "Together these used 14 vCPU-minutes."]}}